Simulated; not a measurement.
{"formula": "BaV(PO4)2", "space_group": "P-1", "property": "magnetic ordering temperature, exchange couplings and magnons", "method": {"name": "r²SCAN+U (U = 1 eV on V) fit to collinear orders' energies, with a classical Monte Carlo", "program": "The DFT code and UppASD 6.0.2", "known_error": "On oxides and fluorides with a U it was mostly too low, and came within a quarter of the measured ordering temperature for 7 of 9 in our first test but only 1 of 11 in a second, where it gave 0.1 to 2 times the measured one, and it was far too high for a ferromagnetic iodide."}, "notes": ["These values belong to the calculated collinear order, which may well not be the real one, and another order would have others.", "The couplings are from the energies of collinear orders, with the relaxed crystal held. 14 runs were made, in cells of up to 24 atoms. The k-meshes have 32 to 40 points.", "They are fitted to E = −Σ J e·e over pairs of unit vectors, so a positive J favours parallel spins. There are 7 couplings, out to 9.1 Å, which take in those of longer bonds. The fit has no separate term for 3 bonds within that reach, the shortest at 8.41 Å, so their couplings are either missing or taken in by others. They have as many terms as there are energies, so nothing tests the fit.", "The Curie–Weiss temperature is much rougher than an ordering temperature, and can have the wrong sign where couplings compete.", "A coupling's neighbours are the number of such pairs that an atom of its first site has, on average.", "With the same couplings, quantum spins S would have mean-field and Curie–Weiss temperatures (S + 1)/S times as large as these classical ones.", "With a U the couplings and magnons may still be too strong. Classical spins order too low, which can hide that in the temperature.", "The remaining notes are on the crystal's structure and ground state.", "r²SCAN+U can choose the wrong magnetic order, or give one to a crystal that really has none.", "A U can give moments to a compound with one d electron that really has none, as it does the metal SrVO₃, and VO₂, whose ions really pair.", "With a U, an order of the d orbitals can distort a crystal far more than it really does."], "caution": "Some of these results are doubtful; see the notes after them.", "structure": {"cell": {"a": 4.873, "b": 4.88, "c": 7.641, "alpha": 88.59, "beta": 88.84, "gamma": 60.8}, "sites": [["Ba", "1a", 0, 0, 0], ["V", "1b", 0, 0, 0.5], ["P", "2i", 0.338, 0.3425, 0.2828], ["O", "2i", 0.076, 0.6697, 0.3374], ["O", "2i", 0.2672, 0.0876, 0.3641], ["O", "2i", 0.3368, 0.3238, 0.0853], ["O", "2i", 0.3401, 0.7173, 0.6549]], "relaxed_in": "r²SCAN+U (U = 1 eV on V)", "starting_structure": "a calculated one from the Alexandria database"}, "values": {"curie_temperature_K": 4.7, "mean_field_temperature_K": 9.9, "curie_weiss_temperature_K": 9.9, "model_keeps_the_order": true, "magnon_bandwidth_meV": 7.9, "spin_wave_stiffness_meV_Å2": 5.4, "exchange_stiffness_pJ_per_m": 0.01, "mean_spins_with_what_they_induce_μB": {"V": 1.0}, "chief_couplings": [{"pair": "V–V", "distance_Å": 4.88, "neighbours": 2, "J_meV": 0.53}, {"pair": "V–V", "distance_Å": 4.88, "neighbours": 2, "J_meV": 0.45}, {"pair": "V–V", "distance_Å": 4.94, "neighbours": 2, "J_meV": 0.29}, {"pair": "V–V", "distance_Å": 7.64, "neighbours": 2, "J_meV": 0.0}, {"pair": "V–V", "distance_Å": 8.97, "neighbours": 4, "J_meV": 0.0}, {"pair": "V–V", "distance_Å": 9.08, "neighbours": 2, "J_meV": 0.0}]}, "ground_state": {"method": "r²SCAN+U", "program": "dft", "energy_above_hull_meV_per_atom": 15, "magnetic_order": "ferromagnetic", "kind_of_order_is_decided_in_this_method": false}, "notes_on_the_results": {"notes": ["All of one atom's couplings add up to: V +2.55 meV.", "In the model this order is stable against every small turn, so no spiral, canting or other order lies lower.", "In one direction its order has next to no stiffness, since its layers or chains are hardly coupled or since couplings cancel, and a lone layer or chain of such spins never quite orders. So the Monte Carlo's figure is only an estimate: the temperature at which the order spreads across the finite sample that was simulated, or across one of its layers. Whether and where the real crystal orders would depend on its anisotropy and on quantum fluctuations, which are left out.", "The magnons are from linear spin-wave theory without anisotropy. Their stiffness is the geometric mean of three principal values that run from 0.17 to 35 meV Å².", "The remaining notes are on the crystal's structure and ground state.", "The crystal's relaxation began in space group P-3 with 12 atoms in the primitive cell, and didn't keep that symmetry.", "The crystal lies 15 meV per atom above another structure of this formula, one from OQMD in space group C2/m.", "The magnetic order is undecided, since the lowest states are too close to rank with confidence."]}, "run_times": {"this_property": ["r²SCAN+U single point, 14 runs (24 atoms, spin-polarised): from 7 s to 20 s (both of those: 32 k-points) on 16 vCPUs (AMD EPYC), summing to 3.0 min.", "UppASD, classical Heisenberg Monte Carlo temperature scan with the model's ground state and spin waves (1 spin and 7 couplings per cell, supercells of some thousands of spins): 41 s on 16 vCPUs (AMD EPYC).", "Together these used 59 vCPU-minutes."]}}